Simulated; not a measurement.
{"formula": "CaNiAs2O7", "space_group": "P2_1/c", "property": "magnetic ground state among collinear orders", "method": {"name": "r²SCAN+U (U = 2.4 eV on Ni)", "program": "dft", "known_error": "On oxides and halides with a U in our tests, it told rightly whether a magnet has a net moment or is an antiferromagnet in 158 of 184, missed measured ordered moments by 0.3 μB on average, and gave an order to 10 of 11 that really have none. Its competing phases and elements may have used any of our builds. Put on one zero, their energies agreed within 0.13 meV per atom in nine of ten, but about one magnetic run in fifty ended in another state."}, "notes": ["The moments are spins alone, and a site's is that within a sphere whose radius is about 0.4 of its atom's shortest bond.", "A label such as O7 counts that element's sites, in the structure's order.", "In our tests on oxides of divalent Mn or Ni, the gap in r²SCAN with a U was mostly too narrow, by up to 1.8 eV."], "caution": "Some of these results are doubtful; see the notes after them.", "structure": {"cell": {"a": 7.338, "b": 8.93, "c": 9.3, "beta": 110.66}, "sites": [["Ca", "4e", 0.2438, 0.0636, 0.055], ["Ni", "4e", 0.3033, 0.0575, 0.6942], ["As", "4e", 0.0849, 0.7383, 0.7732], ["As", "4e", 0.4858, 0.6995, 0.0508], ["O", "4e", 0.0767, 0.6393, 0.6189], ["O", "4e", 0.1265, 0.2331, 0.6965], ["O", "4e", 0.1673, 0.5852, 0.2911], ["O", "4e", 0.2517, 0.6434, 0.9338], ["O", "4e", 0.3565, 0.1882, 0.5414], ["O", "4e", 0.4818, 0.083, 0.3028], ["O", "4e", 0.4965, 0.6191, 0.6003]], "relaxed_in": "r²SCAN+U (U = 2.4 eV on Ni)", "starting_structure": "a calculated one from the Materials Project"}, "values": {"magnetic_order": "antiferromagnetic", "kind_of_order_is_decided_in_this_method": true, "net_moment_μB_per_formula_unit": 0.0, "site_moments_μB": {"Ni": [1.7, -1.7], "O7": [0.04, -0.04]}, "list_of_orders": [{"order": "the ground state's order (spins opposed in all of the Ni–Ni pairs at 4.75 Å, all at 5.22 Å and all at 5.46 Å)", "energy_meV_per_magnetic_atom": -4.7}, {"order": "spins opposed in none of the Ni–Ni pairs at 4.75 Å, none at 5.22 Å and all at 5.46 Å", "energy_meV_per_magnetic_atom": -4.6}, {"order": "spins opposed in all of the Ni–Ni pairs at 4.75 Å, none at 5.22 Å and none at 5.46 Å", "energy_meV_per_magnetic_atom": -3.5}, {"order": "spins opposed in none of the Ni–Ni pairs at 4.75 Å, all at 5.22 Å and none at 5.46 Å", "energy_meV_per_magnetic_atom": -3.1}, {"order": "parallel spins", "energy_meV_per_magnetic_atom": 0}]}, "ground_state": {"method": "r²SCAN+U", "program": "dft", "energy_above_hull_meV_per_atom": 19}, "notes_on_the_results": {"notes": ["By their coarse meshes of k-points, the list's energies can be several meV off.", "Spins are opposed in all of the Ni–Ni pairs at 4.75 Å and in all at 5.22 Å. The spins form alternating (100) layers, 2.7 to 4.2 Å apart.", "This is the lowest state found from 14 collinear starts. The list's distances and energies, per Ni, are from rougher runs with fewer k-points, on the structure relaxed from parallel spins. With the full k-points, and relaxed only where that promised a gain, this state lies 4.7 meV per Ni below parallel spins. Relaxing this order promised next to no gain, so its structure is the one to which the parallel start relaxed. The list leaves out further states, from −2.9 up."]}}